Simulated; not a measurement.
{"formula": "SrSb5", "space_group": "C2/m", "property": "plasma frequency and Fermi velocity", "method": {"name": "r²SCAN+rVV10", "program": "The DFT code and BoltzTraP2 26.3.1", "known_error": "In our tests on 28 metals, its plasma frequencies missed the measured ones by 13% in the median and were mostly too high, most of all in the magnets Fe and FeSn, at 1.7 and 2.6 times the measured."}, "notes": ["BoltzTraP2 interpolated the bands from 2380 irreducible k-points. The sums over the Fermi surface are at 300 K, without spin–orbit coupling. The plasma frequency is Drude's, unscreened. All electrons are taken to have one mean free path λ, which isn't calculated. Correlations that make electrons heavier are left out."], "structure": {"cell": {"a": 13.54, "b": 4.43, "c": 6.599, "beta": 113.61}, "sites": [["Sr", "2a", 0, 0, 0], ["Sb", "2c", 0, 0, 0.5], ["Sb", "4i", 0.3271, 0, 0.1061], ["Sb", "4i", 0.337, 0, 0.5477]], "relaxed_in": "r²SCAN+rVV10", "starting_structure": "a calculated one from the Alexandria database"}, "values": {"plasma_frequency_eV": 5.09, "rms_fermi_velocity_1e5_m_per_s": 9.14, "resistivity_times_mean_free_path_1e-16_ohm_m2": 18.8, "lowest_plasma_frequency_eV": 3.24, "highest_plasma_frequency_eV": 6.0, "resistivity_times_mean_free_path_along_best_axis_1e-16_ohm_m2": 14.6, "resistivity_times_mean_free_path_along_worst_axis_1e-16_ohm_m2": 32.6}, "ground_state": {"method": "r²SCAN+rVV10", "program": "dft", "energy_above_hull_meV_per_atom": 101, "magnetic_order": "none"}, "notes_on_the_results": {"notes": ["The plasma frequency is 6.00 eV along a, 5.59 along b and 3.24 normal to the ab plane, with a root mean square of 5.09. On their own k-mesh, these sums have 0.36 states per eV and atom at the Fermi level.", "The resistivity times λ is 14.6 × 10⁻¹⁶ Ω m² at 2° from a, 16.6 along b and 32.6 at 2° from the normal to the ab plane, with a harmonic mean of 18.8."]}, "run_times": {"this_property": ["r²SCAN+rVV10 single point with band energies, 7 runs (6 atoms, 270 k-points): from 7 s (bands at 320 k-points) to 48 s (bands at 2,380 k-points) on 16 vCPUs, summing to 2.2 min.", "BoltzTraP2, band interpolation and Boltzmann transport, 4 runs (6 atoms, 5 bands): from 15 s (900 irreducible k-points) to 29 s (2,380 irreducible k-points) on 4 vCPUs (Intel Xeon), summing to 86 s.", "Together these used 41 vCPU-minutes."]}}